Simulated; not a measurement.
{"formula": "SrLa3Co", "space_group": "Cmmm", "property": "plasma frequency and Fermi velocity", "method": {"name": "r²SCAN", "program": "The DFT code and BoltzTraP2 26.3.1", "known_error": "In our tests on 28 metals, its plasma frequencies missed the measured ones by 13% in the median and were mostly too high, most of all in the magnets Fe and FeSn, at 1.7 and 2.6 times the measured."}, "notes": ["BoltzTraP2 interpolated the bands from 693 irreducible k-points. The sums over the Fermi surface are at 300 K, without spin–orbit coupling. The plasma frequency is Drude's, unscreened. All electrons are taken to have one mean free path λ, which isn't calculated. Correlations that make electrons heavier are left out.", "The remaining notes are on the crystal's structure and ground state.", "r²SCAN puts the magnetic metals Cr, Fe and Co too low in energy beside many of their compounds, so one that has been made can seem unstable, most of all where that element is among its competing phases."], "structure": {"cell": {"a": 8.303, "b": 16.151, "c": 5.484}, "sites": [["Sr", "4i", 0, 0.1232, 0], ["La", "4f", 0.25, 0.25, 0.5], ["La", "4h", 0.2802, 0, 0.5], ["La", "4i", 0, 0.3716, 0], ["Co", "4j", 0, 0.3677, 0.5]], "relaxed_in": "r²SCAN", "starting_structure": "a calculated one from the Alexandria database"}, "values": {"plasma_frequency_eV": 2.29, "rms_fermi_velocity_1e5_m_per_s": 2.24, "resistivity_times_mean_free_path_1e-16_ohm_m2": 23.2, "lowest_plasma_frequency_eV": 2.24, "highest_plasma_frequency_eV": 2.32, "resistivity_times_mean_free_path_along_best_axis_1e-16_ohm_m2": 21.0, "resistivity_times_mean_free_path_along_worst_axis_1e-16_ohm_m2": 26.5}, "ground_state": {"method": "r²SCAN", "program": "dft", "energy_above_hull_meV_per_atom": 101, "magnetic_order": "none"}, "notes_on_the_results": {"notes": ["The plasma frequency is 2.32 eV along a, 2.31 along c and 2.24 along b, with a root mean square of 2.29. On their own k-mesh, these sums have 1.46 states per eV and atom at the Fermi level.", "The resistivity times λ is 21.0 × 10⁻¹⁶ Ω m² along a, 22.7 along c and 26.5 along b, with a harmonic mean of 23.2."]}, "run_times": {"this_property": ["r²SCAN single point with band energies, 7 runs (10 atoms, 120 k-points): from 15 s (bands at 44 k-points) to 44 s (bands at 693 k-points) on 16 vCPUs (AMD EPYC), summing to 3.4 min.", "BoltzTraP2, band interpolation and Boltzmann transport, 4 runs (10 atoms, 10 bands): from 2 s (44 irreducible k-points) to 5 s (693 irreducible k-points) on 4 vCPUs (AMD EPYC), summing to 13 s.", "Together these used 55 vCPU-minutes."]}}